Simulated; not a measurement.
{"formula": "C18H10N2SSe", "space_group": "Pmn2_1", "property": "refractive index and optical absorption", "method": {"name": "r²SCAN+rVV10 by independent particles, moved to HSE06's gap, without excitons, local fields, phonons or spin–orbit coupling", "program": "dft", "known_error": "In our tests on three crystals of molecules or rare-gas atoms the refractive index was 6 to 9% too high, partly because their relaxed cells are denser than the measured ones."}, "notes": ["Local fields, which are strong in a molecule or a molecular ion, would lower the index most along its bonds, and can halve the birefringence.", "The onsets rest on HSE06's gap, which is too narrow in such crystals, and leave out excitons, which lower a real edge and so take back much of that error, or reverse it. In our two tests, that gap lay 0.3 and 0.4 eV above the measured edge of absorption.", "Coordinates of k are in the reciprocal axes of the conventional cell.", "The remaining notes are on the crystal's structure and ground state.", "In a crystal of molecules, the gap in r²SCAN+rVV10 was typically 35 to 45% narrower than by G₀W₀ in our tests."], "structure": {"cell": {"a": 23.754, "b": 7.103, "c": 3.97}, "sites": [["C", "4b", 0.0576, 0.0174, 0], ["C", "4b", 0.0605, 0.8343, 0.113], ["C", "4b", 0.1042, 0.1378, 0.0527], ["C", "4b", 0.1097, 0.773, 0.2826], ["C", "4b", 0.1172, 0.59, 0.4157], ["C", "4b", 0.155, 0.9052, 0.3097], ["C", "4b", 0.1675, 0.5384, 0.5607], ["C", "4b", 0.2058, 0.8476, 0.4613], ["C", "4b", 0.2122, 0.6681, 0.5823], ["H", "4b", 0.0825, 0.491, 0.4037], ["H", "4b", 0.1014, 0.2827, 0.9654], ["H", "4b", 0.1731, 0.3966, 0.6564], ["H", "4b", 0.2398, 0.9486, 0.4786], ["H", "4b", 0.2518, 0.6271, 0.6958], ["N", "4b", 0.1515, 0.0852, 0.1947], ["Se", "2a", 0, 0.6633, 1.0326], ["S", "2a", 0, 0.1101, 0.7782]], "relaxed_in": "r²SCAN+rVV10", "starting_structure": "a measured one from the Crystallography Open Database"}, "values": {"refractive_index_at_long_wavelengths": 2.05, "electronic_permittivity": 4.2, "refractive_index_at_589_nm": 2.17, "refractive_index_at_589_nm_by_polarisation": {"along a": 2.37, "along b": 2.27, "along c": 1.85}, "birefringence_at_long_wavelengths": 0.426, "birefringence_at_589_nm": 0.518, "abbe_number": 9.4, "onset_of_direct_absorption_at_1_per_μm_eV": 2.93, "onset_above_band_gap_eV": 0.03, "onset_of_direct_absorption_at_10_per_μm_eV": 3.34, "direct_absorption_at_589_nm_per_μm": 0, "efficiency_of_an_ideal_solar_cell_0.5_μm_thick_by_direct_absorption_percent": 5.2}, "ground_state": {"method": "r²SCAN+rVV10", "program": "dft", "energy_above_hull_meV_per_atom": 242, "magnetic_order": "none"}, "notes_on_the_results": {"notes": ["Every transition is moved up by 0.68 eV, which makes the least direct gap 2.93 eV, as in HSE06. The band gap in HSE06 is 2.90 eV, and without phonons nothing is absorbed between the two.", "The transition across r²SCAN+rVV10's least direct gap, at a point near k = (0, 0.3, 0), is weak: its Kane energy 2|p|²/m is 0.29 eV, as a mean over polarisations (0.86 along a, 0.00 along b and 0.00 along c). The first transition at that point whose mean Kane energy is 1 eV or more lies 0.97 eV higher.", "Some polarisation reaches 1 per μm at 2.93 eV, and at 3.31 eV all of them do, a spread of 0.38 eV. By axis, it is first reached at 2.93 eV along a, 3.24 eV along b and 3.31 eV along c.", "Up to 10 eV, the mean ε₂, smoothed by 0.1 eV, has 5 peaks, of which the lowest in energy and the most prominent are 2.5 at 3.4 eV, 6.6 at 4.4 eV, 4.5 at 5.5 eV and 2.6 at 8.1 eV.", "Sunlight (AM1.5G) offers 2.5 mA/cm² above the band gap of 2.90 eV, of which a film 500 nm thick on a mirror, with no reflection at its front, absorbs 2.2. With only the radiative loss of a perfect absorber with that gap, a film's efficiency would be 5.2%.", "The remaining notes are on the crystal's structure and ground state.", "Its volume ends 6% smaller than in the measured structure from which it began. The calculation leaves out thermal and zero-point expansion."]}, "run_times": {"this_property": ["HSE06 single point with band energies (64 atoms, 18 k-points, bands at 9 k-points): 2.4 min on 32 vCPUs (Intel Xeon).", "r²SCAN+rVV10 single point with independent-particle optics (64 atoms, 24 k-points, 273 bands, k·p interpolation between the k-points): 2.0 min on 16 vCPUs (Intel Xeon).", "r²SCAN+rVV10 single point with independent-particle optics (64 atoms, 24 k-points, 1 k-point for the optics, 84 empty bands): 49 s on 16 vCPUs (Intel Xeon).", "Together these used 2.0 vCPU-hours."]}}